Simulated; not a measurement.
{"subject": "A step of wet etching: the Si–F bond of Si(OH)₃–F, attacked in water by water, helped by HF, with 3 further water molecules", "context": "The molecule can be a dissolved product of etching. The etchant is met in dilute HF. Clusters and etchants are crossed systematically, so this needn't be a workable etch, and one step's rate isn't a film's etch rate.", "cluster_smiles": "O[Si:1](O)(O)[F:2]", "etchant_smiles": "[OH2:3].F", "numbered_atoms": "1 is the centre, 2 leaves it, and 3 or an atom like it attacks. Protons on N, O, S and halogens are free to move, so the names are of the starting forms.", "total_charge": 0, "method": {"search": "A learned potential (OrbMol-v2), with a correction for the solvent that we fitted to DFT, searched at random for the complexes, intermediates and saddles, with protons passing directly or by way of the other molecules. It kept only paths on which the named etchant breaks the named bond, though a water may bind the centre too, and which leave the cluster's other bonds whole. So an attack by another of the molecules, on another bond or on a capping group may be faster. Most of that search ran on a quicker network that we taught to copy the potential, which then refined the lowest. All structures are closed shells, so no path by way of radicals, or of the solid's own electrons and holes, was searched.", "structures_and_vibrations": "B3LYP-D4 in PySCF, in a C-PCM continuum of water with SMD's radii (but at least 2 Å for metals), then converged the lowest candidates, followed each saddle downhill to both its ends by relaxations in short steps, and gave the vibrations, by differences of its forces. Its basis is def2-SVP on H to F, and def2-TZVP on heavier atoms without the main groups' f functions, with diffuse functions on N, chalcogens and halogens. Every structure, vibration and energy here is from DFT or beyond. ", "energies": "Final energies are single points by PySCF, in the def2-TZVPD basis with density fitting, in SMD's continuum of water at 25 °C, with SMD18's radii for Br and I and at least 2 Å for each metal. Elements past Kr have def2's scalar-relativistic core potentials, and there is no other relativity, no spin–orbit coupling and no counterpoise correction. The second continuum is C-PCM, with 1.2 times the van der Waals radii (1.32 Å for H, and at least 2.4 Å for metals) and no surface tensions. The values in a vacuum are on the same structures. There most ions with two or more negative charges don't bind their last electrons, which only the basis holds in. CCSD(T) is a composite estimate of its basis limit in a vacuum, with ωB97M-V's solvation energy added: Hartree–Fock in quadruple zeta, MP2's correlation extrapolated from triple and quadruple zeta (both by PySCF), and Psi4's DLPNO-CCSD(T) less its local MP2 in triple zeta, with its normal cut-offs, but for a tight one on pairs and looser ones on triples. The bases are jun-cc-pV(n+d)Z for H, B to F and Al to Cl, cc-pwCVnZ for the d block, and aug-cc-pwCVnZ less its highest diffuse shell for the heavier p block, with core potentials from Cu on. The d block's outer cores and the heavier p block's d shells are correlated, and other cores are frozen. On 14 small reactions of ours, the local approximation was 0.014 eV (0.6% of their mean size) from canonical CCSD(T) on average, and at most 0.04 eV (3%), and bound every complex a little too weakly.", "charges_and_bond_orders": "Charges, Wiberg's bond orders (both in intrinsic atomic orbitals) and frontier levels are ωB97M-V's in SMD. Atoms are numbered by their lines in that point's own structure, and angles are in degrees.", "free_energies": "A free energy adds to each method's energy the zero-point and thermal terms of a rigid rotor and harmonic oscillator, with Grimme's free-rotor entropy for soft modes, at 1 mol/L. Each state is the lowest arrangement that was found for it, with no symmetry number or entropy of conformers, so values are for one bond. Changes of conformer and of hydrogen bonds, the moves of protons away from an intermediate's centre or within the reactants' and products' complexes, and a metal's uptake of water are all taken to be fast.", "barriers_and_rates": "The barrier is the largest rise in free energy along the path, from the separate reactants, their complex, or any intermediate that is reached before that rise's top. B3LYP-D4, with estimated thermal terms, judges which minima off the path are so reached. But where such a minimum seemed deep enough to raise the barrier, and its way in lay within about 30 kJ/mol of that top, ωB97M-V at 25 °C settles it for all methods. Every method's barrier is along the path that is lowest by ωB97M-V, which needn't be its own lowest. Rates are Eyring's, with no tunnelling or recrossing. The continuum is that of pure water at 25 °C at every temperature, which is a rough stand-in for a hot or concentrated bath, and its own entropy is counted in the energy. Bringing molecules together costs a gas's entropy here, so a barrier from the separate reactants probably grows too fast with temperature, by roughly 15 kJ/mol in 100 K, and these rates give no reliable activation energy."}, "known_errors": "These calculations missed their check against measurements, in every method. On 31 measured rates of molecules in water, ωB97M-V's barriers are 13 kJ/mol (17%) off on average, which is over a hundredfold in rate. It orders 49 of 53 clearly different pairs of molecules' rates rightly, but its differences are about as far off as the measured ones are large. Against 19 etch rates of Si, Ge and their compounds, each taken as one site's barrier, it's 27 kJ/mol (30%) off, and orders only 16 of 21 clear pairs rightly, so it doesn't predict selectivities. Its 22 activation energies are 30 kJ/mol (51%) too low on average. No molecule tested an oxidation, fluoride's attack on Si, or any bond of Si or Ge but Si–O, and nothing tested HfO₂, ZrO₂, a low-k film or any III–V compound but AlN. Water's own path also runs in such a bath, so a barrier above water's doesn't mean that this etchant slows the step. In our own tests, three new searches in place of the one, with an earlier and less thorough way of following them up, moved 102 barriers by 4 kJ/mol (6%) on average, 13 of them by over 10, and by at most 26. Converging and vibrating the structures again in a triple-zeta basis on every atom moved 21 smaller cases' barriers by 1.2 kJ/mol (1.4%) on average, and by at most 4. The forces leave out the grid's response. Adding it, on a finer grid, moved 34 structures' free energies by 0.3 kJ/mol on average (0.4% of a typical barrier), and by at most 3.", "separate_reactants": {"about": "The zero of every level is the cluster alone at 1 mol/L, and the etchant together with its waters at 1 mol/L, each in the continuum.", "cluster": {"centre": "Si2", "centre's_charge": 2.03, "centre's_neighbours": [{"atoms": "Si2–F5", "group": "F, which leaves", "length_ang": 1.612, "bond_order": 0.62, "charge": -0.59, "hydrogen_bonds_accepted": 0}, {"atoms": "Si2–O1", "group": "OH", "length_ang": 1.621, "bond_order": 0.77, "charge": -0.91, "hydrogen_bonds_accepted": 0, "angle_from_the_leaving_atom": 109}, {"atoms": "Si2–O3", "group": "OH", "length_ang": 1.624, "bond_order": 0.77, "charge": -0.92, "hydrogen_bonds_accepted": 0, "angle_from_the_leaving_atom": 107}, {"atoms": "Si2–O4", "group": "OH", "length_ang": 1.617, "bond_order": 0.77, "charge": -0.91, "hydrogen_bonds_accepted": 0, "angle_from_the_leaving_atom": 111}], "highest_filled_eV": -11.903, "lowest_empty_eV": 0.567}, "etchant_with_its_waters": {"molecules": "HF + 4 H₂O", "highest_filled_eV": -11.544, "imaginary_modes_counted_as_real_per_cm": ["13i"]}}, "mechanism": "associative: the centre takes a new group, and the bond breaks afterwards", "lowest_path_found": [{"point": "the reactants' complex", "molecules": "SiH₃O₃F + HF + 4 H₂O", "free_energy_at_25_C_kJ_per_mol": {"ωB97M-V": 19.9, "PBE0-D3(BJ)": 13.4, "r²SCAN-D4": 10.5, "LC-ωPBE-D3(BJ)": 21.3, "CCSD(T)": 23.5, "ωB97M-V in C-PCM": 21.0}, "energy_without_thermal_terms_by_ωB97M-V_kJ_per_mol": -45.2, "centre": "Si2", "centre's_charge": 2.01, "centre's_neighbours": [{"atoms": "Si2–F5", "group": "F, which leaves", "length_ang": 1.609, "bond_order": 0.62, "charge": -0.59, "hydrogen_bonds_accepted": 0}, {"atoms": "Si2–O1", "group": "OH", "length_ang": 1.613, "bond_order": 0.8, "charge": -0.94, "hydrogen_bonds_accepted": 0, "angle_from_the_leaving_atom": 105}, {"atoms": "Si2–O3", "group": "OH", "length_ang": 1.612, "bond_order": 0.8, "charge": -0.94, "hydrogen_bonds_accepted": 0, "angle_from_the_leaving_atom": 106}, {"atoms": "Si2–O4", "group": "OH", "length_ang": 1.642, "bond_order": 0.72, "charge": -0.89, "hydrogen_bonds_accepted": 1, "angle_from_the_leaving_atom": 108}]}, {"point": "saddle 1", "what": "Between the two ends of its descents, Si2–O9 forms, H14 moves from O10 to O6, H19 moves from O9 to F7 and H21 moves from F7 to O10.", "unstable_mode_per_cm": "562i", "that_mode_mostly_changes": ["O6–H14", "O10–H14"], "free_energy_at_25_C_kJ_per_mol": {"ωB97M-V": 59.9, "PBE0-D3(BJ)": 54.9, "r²SCAN-D4": 44.8, "LC-ωPBE-D3(BJ)": 56.9, "CCSD(T)": 70.9, "ωB97M-V in C-PCM": 70.0}, "energy_without_thermal_terms_by_ωB97M-V_kJ_per_mol": -9.8, "centre": "Si2", "centre's_charge": 1.94, "centre's_neighbours": [{"atoms": "Si2–F5", "group": "F, which leaves", "length_ang": 1.667, "bond_order": 0.53, "charge": -0.64, "hydrogen_bonds_accepted": 0}, {"atoms": "Si2–O1", "group": "OH", "length_ang": 1.671, "bond_order": 0.69, "charge": -0.88, "hydrogen_bonds_accepted": 1, "angle_from_the_leaving_atom": 91}, {"atoms": "Si2–O3", "group": "OH", "length_ang": 1.673, "bond_order": 0.68, "charge": -0.88, "hydrogen_bonds_accepted": 1, "angle_from_the_leaving_atom": 92}, {"atoms": "Si2–O4", "group": "OH", "length_ang": 1.653, "bond_order": 0.74, "charge": -0.91, "hydrogen_bonds_accepted": 0, "angle_from_the_leaving_atom": 93}, {"atoms": "Si2–O9", "group": "OH₂", "length_ang": 1.962, "bond_order": 0.37, "charge": -0.75, "hydrogen_bonds_accepted": 0, "angle_from_the_leaving_atom": 178}], "other_changing_bonds": [{"atoms": "O6–H14", "length_ang": 1.224, "bond_order": 0.41}, {"atoms": "F7–H19", "length_ang": 1.349, "bond_order": 0.24}, {"atoms": "F7–H21", "length_ang": 1.417, "bond_order": 0.21}, {"atoms": "O9–H19", "length_ang": 1.064, "bond_order": 0.59}, {"atoms": "O10–H14", "length_ang": 1.194, "bond_order": 0.43}, {"atoms": "O10–H21", "length_ang": 1.039, "bond_order": 0.63}]}, {"point": "intermediate 1", "what": "an adduct", "molecules": "SiH₄O₄F⁻ + HF + H₃O⁺ + 2 H₂O", "free_energy_at_25_C_kJ_per_mol": {"ωB97M-V": 52.7, "PBE0-D3(BJ)": 49.5, "r²SCAN-D4": 40.9, "LC-ωPBE-D3(BJ)": 50.9, "CCSD(T)": 62.3, "ωB97M-V in C-PCM": 58.6}, "energy_without_thermal_terms_by_ωB97M-V_kJ_per_mol": -20.7, "centre": "Si2", "centre's_charge": 1.92, "centre's_neighbours": [{"atoms": "Si2–F5", "group": "F, which leaves", "length_ang": 1.708, "bond_order": 0.5, "charge": -0.65, "hydrogen_bonds_accepted": 0}, {"atoms": "Si2–O1", "group": "OH", "length_ang": 1.669, "bond_order": 0.72, "charge": -0.92, "hydrogen_bonds_accepted": 0, "angle_from_the_leaving_atom": 90}, {"atoms": "Si2–O3", "group": "OH", "length_ang": 1.686, "bond_order": 0.67, "charge": -0.89, "hydrogen_bonds_accepted": 1, "angle_from_the_leaving_atom": 92}, {"atoms": "Si2–O4", "group": "OH", "length_ang": 1.696, "bond_order": 0.64, "charge": -0.86, "hydrogen_bonds_accepted": 1, "angle_from_the_leaving_atom": 91}, {"atoms": "Si2–O9", "group": "OH", "length_ang": 1.799, "bond_order": 0.49, "charge": -0.81, "hydrogen_bonds_accepted": 1, "angle_from_the_leaving_atom": 177}]}, {"point": "saddle 2", "what": "Between the two ends of its descents, Si2–F5 breaks and H21 moves from F7 to F5.", "unstable_mode_per_cm": "156i", "that_mode_mostly_changes": ["Si2–F5"], "free_energy_at_25_C_kJ_per_mol": {"ωB97M-V": 75.3, "PBE0-D3(BJ)": 75.0, "r²SCAN-D4": 66.7, "LC-ωPBE-D3(BJ)": 76.3, "CCSD(T)": 88.5, "ωB97M-V in C-PCM": 85.2}, "energy_without_thermal_terms_by_ωB97M-V_kJ_per_mol": 3.0, "centre": "Si2", "centre's_charge": 1.91, "centre's_neighbours": [{"atoms": "Si2–F5", "group": "F, which leaves", "length_ang": 2.146, "bond_order": 0.24, "charge": -0.62, "hydrogen_bonds_accepted": 1}, {"atoms": "Si2–O1", "group": "OH", "length_ang": 1.647, "bond_order": 0.74, "charge": -0.91, "hydrogen_bonds_accepted": 0, "angle_from_the_leaving_atom": 83}, {"atoms": "Si2–O3", "group": "OH", "length_ang": 1.677, "bond_order": 0.66, "charge": -0.87, "hydrogen_bonds_accepted": 1, "angle_from_the_leaving_atom": 82}, {"atoms": "Si2–O4", "group": "OH", "length_ang": 1.646, "bond_order": 0.75, "charge": -0.91, "hydrogen_bonds_accepted": 0, "angle_from_the_leaving_atom": 83}, {"atoms": "Si2–O9", "group": "OH", "length_ang": 1.685, "bond_order": 0.64, "charge": -0.9, "hydrogen_bonds_accepted": 1, "angle_from_the_leaving_atom": 177}], "other_changing_bonds": [{"atoms": "F5–H21", "length_ang": 1.315, "bond_order": 0.27}, {"atoms": "F7–H21", "length_ang": 1.025, "bond_order": 0.54}]}, {"point": "the products' complex", "molecules": "SiH₄O₄ + 2 HF + 3 H₂O", "free_energy_at_25_C_kJ_per_mol": {"ωB97M-V": 39.9, "PBE0-D3(BJ)": 32.2, "r²SCAN-D4": 31.3, "LC-ωPBE-D3(BJ)": 37.4, "CCSD(T)": 46.3, "ωB97M-V in C-PCM": 41.8}, "energy_without_thermal_terms_by_ωB97M-V_kJ_per_mol": -17.3, "centre": "Si2", "centre's_charge": 1.95, "centre's_neighbours": [{"atoms": "Si2–F5", "group": "FH, which leaves", "length_ang": 4.46, "bond_order": 0, "charge": -0.57, "hydrogen_bonds_accepted": 1}, {"atoms": "Si2–O1", "group": "OH", "length_ang": 1.624, "bond_order": 0.78, "charge": -0.94, "hydrogen_bonds_accepted": 0}, {"atoms": "Si2–O3", "group": "OH", "length_ang": 1.639, "bond_order": 0.74, "charge": -0.92, "hydrogen_bonds_accepted": 0}, {"atoms": "Si2–O4", "group": "OH", "length_ang": 1.641, "bond_order": 0.72, "charge": -0.9, "hydrogen_bonds_accepted": 1}, {"atoms": "Si2–O10", "group": "OH", "length_ang": 1.638, "bond_order": 0.75, "charge": -0.91, "hydrogen_bonds_accepted": 0}]}], "barrier": {"at_25_C_kJ_per_mol": {"ωB97M-V": 75.3, "PBE0-D3(BJ)": 75.0, "r²SCAN-D4": 66.7, "LC-ωPBE-D3(BJ)": 76.3, "CCSD(T)": 88.5, "ωB97M-V in C-PCM": 85.2}, "range_over_the_methods_kJ_per_mol": 21.8, "that_range_as_percent_of_ωB97M-V's_barrier": 29, "by_ωB97M-V_it_runs": "from the separate reactants to saddle 2", "its_parts_by_ωB97M-V_kJ_per_mol": {"energy_in_a_vacuum": -6.7, "the_continuum": 9.7, "zero_point_energy": 13.8, "thermal_enthalpy": -5.5, "minus_T_times_entropy": 63.9}, "the_same_rise_by_the_structures'_B3LYP-D4_kJ_per_mol": 71.6}, "rates": [{"celsius": 25, "barrier_by_ωB97M-V_kJ_per_mol": 75.3, "log10_of_the_rate_per_second_with_1_mol_per_L_of_etchant": {"ωB97M-V": -0.4, "PBE0-D3(BJ)": -0.3, "r²SCAN-D4": 1.1, "LC-ωPBE-D3(BJ)": -0.6, "CCSD(T)": -2.7, "ωB97M-V in C-PCM": -2.1}, "log10_of_the_dilute_rate_constant_from_the_separate_reactants_by_ωB97M-V_L_per_mol_s": -0.4}, {"celsius": 80, "barrier_by_ωB97M-V_kJ_per_mol": 87.2, "log10_of_the_rate_per_second_with_1_mol_per_L_of_etchant": {"ωB97M-V": 0.0, "PBE0-D3(BJ)": 0.0, "r²SCAN-D4": 1.2, "LC-ωPBE-D3(BJ)": -0.2, "CCSD(T)": -2.0, "ωB97M-V in C-PCM": -1.5}}], "another_path": {"mechanism": "associative: the centre takes a new group, and the bond breaks afterwards", "points": ["the reactants' complex", {"point": "saddle 3", "what": "Between the two ends of its descents, Si2–O8 forms and H19 moves from F7 to O10.", "unstable_mode_per_cm": "151i", "that_mode_mostly_changes": ["Si2–O8"], "free_energy_at_25_C_kJ_per_mol": {"ωB97M-V": 44.8, "PBE0-D3(BJ)": 46.0, "r²SCAN-D4": 39.4, "LC-ωPBE-D3(BJ)": 47.8, "CCSD(T)": 52.7, "ωB97M-V in C-PCM": 48.8}, "energy_without_thermal_terms_by_ωB97M-V_kJ_per_mol": -21.1, "centre": "Si2", "centre's_charge": 1.96, "centre's_neighbours": [{"atoms": "Si2–F5", "group": "F, which leaves", "length_ang": 1.641, "bond_order": 0.57, "charge": -0.62, "hydrogen_bonds_accepted": 0}, {"atoms": "Si2–O1", "group": "OH", "length_ang": 1.649, "bond_order": 0.72, "charge": -0.88, "hydrogen_bonds_accepted": 1, "angle_from_the_leaving_atom": 96}, {"atoms": "Si2–O3", "group": "OH", "length_ang": 1.641, "bond_order": 0.75, "charge": -0.91, "hydrogen_bonds_accepted": 0, "angle_from_the_leaving_atom": 101}, {"atoms": "Si2–O4", "group": "OH", "length_ang": 1.65, "bond_order": 0.72, "charge": -0.88, "hydrogen_bonds_accepted": 1, "angle_from_the_leaving_atom": 96}, {"atoms": "Si2–O8", "group": "OH₂", "length_ang": 2.241, "bond_order": 0.23, "charge": -0.74, "hydrogen_bonds_accepted": 0, "angle_from_the_leaving_atom": 177}], "other_changing_bonds": [{"atoms": "F7–H19", "length_ang": 1.122, "bond_order": 0.43}, {"atoms": "O10–H19", "length_ang": 1.233, "bond_order": 0.4}]}, {"point": "intermediate 2", "what": "an adduct", "molecules": "SiH₅O₄F + HF + 3 H₂O", "free_energy_at_25_C_kJ_per_mol": {"ωB97M-V": 36.7, "PBE0-D3(BJ)": 38.6, "r²SCAN-D4": 32.2, "LC-ωPBE-D3(BJ)": 38.1, "CCSD(T)": 42.4, "ωB97M-V in C-PCM": 41.7}, "energy_without_thermal_terms_by_ωB97M-V_kJ_per_mol": -37.3, "centre": "Si2", "centre's_charge": 1.93, "centre's_neighbours": [{"atoms": "Si2–F5", "group": "F, which leaves", "length_ang": 1.707, "bond_order": 0.51, "charge": -0.65, "hydrogen_bonds_accepted": 0}, {"atoms": "Si2–O1", "group": "OH", "length_ang": 1.664, "bond_order": 0.71, "charge": -0.92, "hydrogen_bonds_accepted": 0, "angle_from_the_leaving_atom": 94}, {"atoms": "Si2–O3", "group": "OH", "length_ang": 1.663, "bond_order": 0.72, "charge": -0.92, "hydrogen_bonds_accepted": 0, "angle_from_the_leaving_atom": 94}, {"atoms": "Si2–O4", "group": "OH₂", "length_ang": 1.865, "bond_order": 0.41, "charge": -0.72, "hydrogen_bonds_accepted": 0, "angle_from_the_leaving_atom": 179}, {"atoms": "Si2–O9", "group": "OH", "length_ang": 1.68, "bond_order": 0.67, "charge": -0.88, "hydrogen_bonds_accepted": 1, "angle_from_the_leaving_atom": 93}]}, {"point": "saddle 4", "what": "Between the two ends of its descents, Si2–F5 breaks, H14 moves from O6 to O9 and H20 moves from O9 to O10.", "unstable_mode_per_cm": "164i", "that_mode_mostly_changes": ["Si2–F5"], "free_energy_at_25_C_kJ_per_mol": {"ωB97M-V": 81.6, "PBE0-D3(BJ)": 79.8, "r²SCAN-D4": 74.3, "LC-ωPBE-D3(BJ)": 79.6, "CCSD(T)": 94.8, "ωB97M-V in C-PCM": 90.1}, "energy_without_thermal_terms_by_ωB97M-V_kJ_per_mol": 22.4, "centre": "Si2", "centre's_charge": 1.93, "centre's_neighbours": [{"atoms": "Si2–F5", "group": "F, which leaves", "length_ang": 2.268, "bond_order": 0.19, "charge": -0.65, "hydrogen_bonds_accepted": 1}, {"atoms": "Si2–O1", "group": "OH", "length_ang": 1.656, "bond_order": 0.7, "charge": -0.89, "hydrogen_bonds_accepted": 1, "angle_from_the_leaving_atom": 79}, {"atoms": "Si2–O3", "group": "OH", "length_ang": 1.643, "bond_order": 0.75, "charge": -0.91, "hydrogen_bonds_accepted": 0, "angle_from_the_leaving_atom": 82}, {"atoms": "Si2–O4", "group": "OH", "length_ang": 1.642, "bond_order": 0.74, "charge": -0.92, "hydrogen_bonds_accepted": 0, "angle_from_the_leaving_atom": 82}, {"atoms": "Si2–O6", "group": "OH", "length_ang": 1.682, "bond_order": 0.63, "charge": -0.86, "hydrogen_bonds_accepted": 1, "angle_from_the_leaving_atom": 178}], "other_changing_bonds": [{"atoms": "O6–H14", "length_ang": 1.511, "bond_order": 0.18}, {"atoms": "O9–H14", "length_ang": 1.031, "bond_order": 0.64}, {"atoms": "O9–H20", "length_ang": 1.089, "bond_order": 0.55}, {"atoms": "O10–H20", "length_ang": 1.373, "bond_order": 0.29}]}, "the products' complex"], "barrier_at_25_C_kJ_per_mol": {"ωB97M-V": 81.6, "PBE0-D3(BJ)": 79.8, "r²SCAN-D4": 74.3, "LC-ωPBE-D3(BJ)": 79.6, "CCSD(T)": 94.8, "ωB97M-V in C-PCM": 90.1}}, "other_minima": [{"point": "intermediate 3", "what": "an adduct", "molecules": "SiH₃O₃F₂⁻ + H₃O⁺ + 3 H₂O", "free_energy_at_25_C_kJ_per_mol": {"ωB97M-V": 15.1, "PBE0-D3(BJ)": 15.3, "r²SCAN-D4": 6.9, "LC-ωPBE-D3(BJ)": 18.0, "CCSD(T)": 20.5, "ωB97M-V in C-PCM": 23.6}, "energy_without_thermal_terms_by_ωB97M-V_kJ_per_mol": -61.7, "centre": "Si2", "centre's_charge": 1.96, "centre's_neighbours": [{"atoms": "Si2–F5", "group": "F, which leaves", "length_ang": 1.732, "bond_order": 0.48, "charge": -0.66, "hydrogen_bonds_accepted": 0}, {"atoms": "Si2–O1", "group": "OH", "length_ang": 1.67, "bond_order": 0.71, "charge": -0.93, "hydrogen_bonds_accepted": 0, "angle_from_the_leaving_atom": 92}, {"atoms": "Si2–O3", "group": "OH", "length_ang": 1.685, "bond_order": 0.67, "charge": -0.88, "hydrogen_bonds_accepted": 1, "angle_from_the_leaving_atom": 91}, {"atoms": "Si2–O4", "group": "OH", "length_ang": 1.685, "bond_order": 0.67, "charge": -0.88, "hydrogen_bonds_accepted": 1, "angle_from_the_leaving_atom": 91}, {"atoms": "Si2–F7", "group": "F", "length_ang": 1.71, "bond_order": 0.47, "charge": -0.63, "hydrogen_bonds_accepted": 1, "angle_from_the_leaving_atom": 179}]}], "net_reaction": {"about": "That bond's reaction with the neutral reagent, between separate molecules in the continuum with no explicit water, each at 1 mol/L but for water, which is pure. Against eight measured equilibria, ωB97M-V's net reactions are 28 kJ/mol (109%) too favourable for the four in which HF replaces a borate's OH, and 6 (47%) off on average for the rest. Against the NBS tables (Wagman et al., J. Phys. Chem. Ref. Data 11, Suppl. 2, 1982), ωB97M-V in SMD hydrates a lone HF 14 kJ/mol (43%) too weakly, and a water 4 kJ/mol (16%) too strongly, which by itself makes the side with HF too high.", "smiles": "O + O[Si](O)(O)F >> F + O[Si](O)(O)O", "free_energy_at_25_C_kJ_per_mol": {"ωB97M-V": 34.2, "PBE0-D3(BJ)": 32.8, "r²SCAN-D4": 36.2, "LC-ωPBE-D3(BJ)": 33.0, "CCSD(T)": 35.1, "ωB97M-V in C-PCM": 31.8}, "energy_without_thermal_terms_by_ωB97M-V_kJ_per_mol": 40.0}, "other_saddles_or_held_points": {"about": "These are the structures' own B3LYP-D4 energies, with no thermal terms, above the reactants' complex. None is on the paths above.", "list": [{"between": ["the reactants' complex", "intermediate 3"], "is_a_saddle": true, "energy_kJ_per_mol": 30.7, "changing_bonds_ang": ["Si–F 2.29"]}]}, "starts_in_the_search": 8866, "series": ["Si–F, with OH or F on the centre, in which what changes is the number of F groups on the centre", "Si–F, with OH or OSiH₃ on the centre, in which what changes is the number of OSiH₃ groups on the centre", "Si(OH)₃–F with each etchant"], "structures_ang": {"the separate cluster": ["O -1.087 -1.129 0.441", "Si -0.142 0.113 -0.001", "O 1.451 -0.195 -0.054", "O -0.678 0.520 -1.471", "F -0.366 1.325 1.038", "H -0.945 -1.585 1.284", "H 1.980 -0.239 0.757", "H -0.212 1.190 -1.994"], "the reactants' complex": ["O -2.261 0.099 0.313", "Si -1.922 -0.670 -1.064", "O -1.594 0.257 -2.341", "O -0.711 -1.769 -0.912", "F -3.265 -1.469 -1.444", "O 1.874 -0.827 -0.506", "F -0.161 2.419 -2.026", "O 1.225 1.775 -0.233", "O 1.500 -0.977 2.248", "O -0.292 0.997 1.861", "H -1.539 0.434 0.915", "H 0.492 2.132 -1.190", "H -0.786 -2.450 -0.225", "H -1.070 1.095 -2.246", "H 2.572 -1.193 -1.071", "H 0.312 0.257 2.142", "H 1.561 0.857 -0.422", "H 1.137 -1.846 2.477", "H 1.030 -1.239 -0.800", "H 1.745 -1.043 1.297", "H -0.504 1.506 2.658", "H 0.656 1.654 0.572"], "saddle 1": ["O 0.741 -0.193 -1.592", "Si -0.921 -0.047 -1.488", "O -1.575 0.527 -0.059", "O -1.891 -0.605 -2.704", "F -0.856 1.489 -2.134", "O 0.308 1.745 1.490", "F 0.137 -2.151 1.435", "O 2.150 1.876 -0.415", "O -1.003 -1.827 -0.667", "O 0.984 -0.230 2.710", "H 1.129 -1.022 -1.277", "H -1.942 -0.129 0.551", "H -2.243 -1.503 -2.627", "H 0.649 0.762 2.135", "H 1.037 1.908 0.817", "H -0.460 1.425 0.948", "H 1.724 1.168 -0.954", "H 2.134 2.668 -0.974", "H -0.498 -1.979 0.257", "H -0.798 -2.588 -1.234", "H 0.617 -1.051 2.188", "H 0.578 -0.243 3.592"], "intermediate 1": ["O 1.904 -0.537 -2.531", "Si 0.612 0.174 -1.750", "O -0.975 -0.255 -2.126", "O 0.882 1.300 -0.512", "F 0.605 1.417 -2.922", "O 0.189 -0.273 3.193", "F 1.921 -1.311 1.458", "O -0.838 1.259 1.431", "O 0.569 -1.069 -0.451", "O -2.637 0.037 0.060", "H 2.239 -1.335 -2.097", "H -1.343 0.223 -2.884", "H 1.026 2.204 -0.831", "H 0.635 0.213 3.905", "H -0.453 0.661 2.181", "H 0.910 -0.694 2.662", "H -0.118 1.323 0.712", "H -1.611 0.756 0.976", "H 1.316 -1.195 0.556", "H 0.162 -1.916 -0.684", "H -2.882 -0.834 0.412", "H -2.113 -0.148 -0.759"], "saddle 2": ["O 0.871 1.146 0.896", "Si 1.445 -0.358 0.546", "O 0.601 -1.292 -0.562", "O 3.042 -0.715 0.724", "F 2.130 0.598 -1.249", "O -1.910 -0.821 2.143", "F 0.515 1.619 -2.599", "O -1.979 -0.885 -0.414", "O 0.824 -1.058 1.947", "O -1.992 1.419 -1.509", "H 1.082 1.836 0.251", "H 0.882 -1.180 -1.484", "H 3.606 -0.418 -0.005", "H -1.092 1.535 -1.892", "H -2.150 0.028 2.546", "H -0.923 -0.877 2.208", "H -2.083 -0.811 0.610", "H -1.009 -1.148 -0.538", "H 1.033 -1.992 2.086", "H -2.041 0.064 -0.822", "H 1.236 1.175 -2.021", "H -2.087 2.135 -0.861"], "the products' complex": ["O -0.856 1.800 0.419", "Si 0.766 1.788 0.346", "O 1.517 1.529 1.779", "O 1.351 0.543 -0.547", "F -0.325 -2.297 1.766", "O -2.066 -0.613 0.568", "F 0.100 -0.012 -2.819", "O 1.749 -1.847 0.635", "O -1.936 -1.027 -2.080", "O 1.115 3.262 -0.277", "H -1.330 0.936 0.529", "H 1.663 -0.959 0.196", "H 0.938 0.360 -1.426", "H -1.498 -1.252 1.058", "H -2.942 -0.657 0.981", "H 1.378 2.162 2.499", "H 0.578 -2.107 1.304", "H 2.489 -1.764 1.259", "H -2.018 -0.922 -1.092", "H -0.783 -0.469 -2.507", "H -1.933 -1.983 -2.250", "H 2.043 3.530 -0.340"], "saddle 3": ["O -1.398 0.973 0.504", "Si -1.692 -0.553 -0.048", "O -2.956 -1.370 0.604", "O -0.462 -1.447 -0.687", "F -2.321 -0.093 -1.493", "O 1.742 -0.622 -2.145", "F 1.757 -0.440 1.899", "O -0.784 -1.080 1.931", "O 0.571 2.759 -0.285", "O 2.391 0.823 0.014", "H -1.190 1.051 1.447", "H -3.738 -1.455 0.037", "H 0.062 -1.980 -0.071", "H 1.541 -0.059 -2.908", "H 0.868 -0.903 -1.791", "H 0.505 3.050 -1.208", "H 0.193 -0.896 1.985", "H -0.919 -1.989 2.242", "H 2.050 0.160 0.997", "H -0.218 2.192 -0.134", "H 2.231 0.280 -0.810", "H 1.767 1.600 -0.080"], "intermediate 2": ["O 1.898 0.892 -1.657", "Si 0.268 0.587 -1.789", "O -0.326 -0.613 -2.775", "O 0.559 -0.768 -0.542", "F 0.019 1.815 -2.949", "O -1.546 -2.088 0.239", "F -2.157 -0.702 2.495", "O -0.641 1.062 1.978", "O -0.779 1.309 -0.690", "O 1.858 -0.091 1.714", "H 2.204 1.635 -2.196", "H -0.667 -0.290 -3.622", "H 1.088 -0.537 0.269", "H -1.831 -1.689 1.092", "H -0.249 -1.301 -0.240", "H -1.487 0.085 2.289", "H 0.273 0.705 2.069", "H -1.363 -3.020 0.437", "H -0.734 1.207 0.996", "H -1.175 2.136 -1.003", "H 2.632 0.486 1.604", "H 2.156 -0.820 2.281"], "saddle 4": ["O -1.434 0.140 -0.840", "Si 0.124 0.597 -1.163", "O 0.328 1.630 -2.425", "O 1.315 -0.469 -0.791", "F -0.234 -0.879 -2.848", "O 0.404 1.640 0.126", "F 1.147 -1.455 -4.656", "O -2.166 -0.609 1.713", "O 1.501 0.940 2.309", "O 0.069 -0.890 3.121", "H -1.790 -0.477 -1.501", "H 0.160 1.235 -3.294", "H 1.347 -1.240 -1.377", "H 1.082 1.244 1.418", "H -0.127 2.448 0.191", "H 0.553 -1.205 -3.874", "H -1.930 -0.355 0.788", "H -2.676 -1.429 1.627", "H 2.391 0.596 2.113", "H 0.891 0.123 2.691", "H -0.159 -0.767 4.057", "H -0.795 -0.819 2.613"], "intermediate 3": ["O 2.279 -1.723 1.755", "Si 1.596 -0.356 1.081", "O 0.397 0.497 1.904", "O 2.033 0.141 -0.468", "F 2.820 0.656 1.774", "O 0.340 0.795 -2.464", "F 0.378 -1.336 0.388", "O -1.804 -2.082 -1.008", "O -1.996 0.442 -1.518", "O -1.874 1.463 0.817", "H 3.076 -1.539 2.273", "H 0.750 1.201 2.468", "H 0.975 0.560 -1.734", "H 2.775 0.763 -0.476", "H 0.531 1.719 -2.688", "H -1.021 -1.969 -0.427", "H -2.501 -2.442 -0.438", "H -2.024 -0.566 -1.357", "H -1.063 0.628 -1.927", "H -1.988 0.871 -0.577", "H -1.062 1.077 1.244", "H -2.618 1.200 1.379"]}, "run_times": ["search by a learned potential (OrbMol-v2) plus a model of solvation, 2 runs (14 to 22 atoms): 386 to 1,587 s each on 16 vCPUs (AMD EPYC).", "convergence of saddles, with the descents to their ends, by B3LYP-D4 in C-PCM water, in PySCF, 8 runs (22 atoms): 67 to 1,083 s each on 8 vCPUs (AMD EPYC, Intel Xeon).", "relaxation of the lowest candidates by B3LYP-D4 in C-PCM water, in PySCF, 5 runs (22 atoms): 129 to 356 s each on 8 vCPUs (AMD EPYC).", "vibrations by B3LYP-D4 in C-PCM water, in PySCF, 9 runs (22 atoms): 377 to 473 s each on 16 vCPUs (AMD EPYC, Intel Xeon).", "search by a learned potential (OrbMol-v2) plus a model of solvation, 4 runs (2 to 9 atoms): 10 to 208 s each on 4 vCPUs (AMD EPYC).", "relaxation of the lowest candidates by B3LYP-D4 in C-PCM water, in PySCF, 5 runs (2 to 14 atoms): 12 to 144 s each on 4 vCPUs (AMD EPYC).", "vibrations by B3LYP-D4 in C-PCM water, in PySCF, 5 runs (2 to 14 atoms): 7 to 233 s each on 4 vCPUs (AMD EPYC).", "def2-TZVPD single points in PySCF, in four functionals in SMD water, and in ωB97M-V also in C-PCM and a vacuum, 14 runs (2 to 22 atoms): 11 to 536 s each on 4 vCPUs (AMD EPYC, Intel Xeon)."]}